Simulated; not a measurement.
{"formula": "K2TeO3", "space_group": "P-3", "property": "point defect", "of": {"defect": "Te on K's site", "site": ["K", "1b", 0, 0, 0.5]}, "method": {"name": "r²SCAN supercell at one k-point, searched from several starting structures in PBEsol, corrected for its size, and set against HSE06's band edges", "program": "VASP 6.6.1, with our DFT code for the band edges and the permittivity, and pydefect 0.10.1 for the correction"}, "notes": ["The remaining notes are on the crystal's structure and ground state.", "The gap in r²SCAN is typically 20 to 30% too narrow, by our tests."], "caution": "Some of these results are doubtful; see the notes after them.", "structure": {"cell": {"a": 6.293, "c": 7.045}, "sites": [["K", "1a", 0, 0, 0], ["K", "1b", 0, 0, 0.5], ["K", "2d", "1/3", "2/3", 0.1211], ["Te", "2d", "1/3", "2/3", 0.6419], ["O", "6g", 0.1058, 0.3792, 0.7635]], "relaxed_in": "r²SCAN", "starting_structure": "a measured one from the Crystallography Open Database"}, "values": {"host_band_gap_eV": 4.76, "stable_charges": [3, 1, -1, -2, -3], "transition_levels": [{"charges": "+3/+1", "above_valence_band_eV": 1.46, "below_conduction_band_eV": 3.29}, {"charges": "+1/-1", "above_valence_band_eV": 2.4, "below_conduction_band_eV": 2.35}, {"charges": "-1/-2", "above_valence_band_eV": 3.72, "below_conduction_band_eV": 1.04}, {"charges": "-2/-3", "above_valence_band_eV": 4.17, "below_conduction_band_eV": 0.59}], "formation_energy_with_fermi_level_at_valence_band_top_eV": {"+3": -3.19, "+2": -1.42, "+1": -0.27, "0": 2.3, "-1": 4.54, "-2": 8.25, "-3": 12.42}, "formation_energy_with_fermi_level_in_mid_gap_eV": 2.11, "growth_for_these_energies": {"favours_the_defect": "most", "chemical_potentials_from_elements_at_0_K_eV": {"Te": 0.0, "K": -2.22}, "in_equilibrium_with": ["elemental Te", "solid K₂Te₂O₅ from the Materials Project"]}, "opposite_growth": {"chemical_potentials_from_elements_at_0_K_eV": {"Te": -1.57, "K": -1.05}, "in_equilibrium_with": ["solid K₄TeO₅ from OQMD"], "adds_to_formation_energy_eV": 2.74}, "unpaired_electrons": {"+3": 0, "+1": 0, "-1": 0, "-2": 1, "-3": 0}, "capture_of_a_carrier": {"charge_before": 0, "captures": "electron", "zero_phonon_line_eV": 2.52, "relaxation_energy_eV": 1.48, "mean_phonon_energy_meV": 34, "huang_rhys_factor": null, "classical_barrier_to_nonradiative_capture_eV": 0.18, "emission_peak_if_radiative_eV": 1.04, "emission_width_at_300_K_eV": 0.69}}, "ground_state": {"method": "r²SCAN", "program": "our DFT code", "energy_above_hull_meV_per_atom": 0, "magnetic_order": "none"}, "notes_on_the_results": {"notes": ["Charges from +3 to −3 were calculated, in a supercell of 72 atoms whose images lie 10.9 Å apart. There, at one mean-value k-point, away from Γ, VASP relaxed 27 defect structures with PBEsol, and then, with r²SCAN, the best at each charge that the defect held. A relaxation stops, often at its first step in the second functional, once it is predicted to gain under 4 meV more in the first or 8 meV in the second, and that gain is counted. One that runs out of steps may have up to 50 meV left. The size correction (after Kumagai and Oba) uses a static permittivity of 5.6 to 7.1 by axis. Of two sites it is on the one that is lowest at a charge of +3, by 0.46 eV in PBEsol. Its other charges were started only there, and on another site its levels may differ.", "Aligned by the mean electrostatic potential, HSE06's valence-band top lies 0.59 eV below r²SCAN's, and its conduction-band bottom 0.28 eV above r²SCAN's, whose gap is 3.89 eV with the supercell's settings. These values leave out spin–orbit coupling, which hardly changes the ground state's gap. Unless it is said below, a deep level stays put while those edges move, so its depth changes by that edge's shift.", "The level (+3/+1) takes more than one electron at once (negative U), and there the charge +2 lies 0.32 eV higher. The level (+1/−1) takes more than one electron at once (negative U), and there the charge 0 lies 0.17 eV higher.", "At a charge of +3, it has 6 O at 2.06 to 2.36 Å, where K had 6 O at 2.83 Å, and 9 O atoms have moved 0.6 to 0.8 Å towards the defect's site. At a charge of +1, it has 4 O at 2.26 to 2.29 Å, where K had 6 O at 2.83 Å (of which 2 O are now 3.60 Å away), and 2 O atoms have moved 0.8 Å away from the defect's site. At a charge of −1, it has 2 O at 2.35 Å, where K had 6 O at 2.83 Å (of which 4 O are now 3.68 to 4.13 Å away), and lies 1.2 Å off the site, and 3 O atoms have moved 0.6 to 0.7 Å off their sites. At a charge of −2, with one unpaired electron and 68% of the atoms' spin on one Te, it has 4 O at 3.04 to 3.67 Å, 3 Te at 3.41 to 3.63 Å and 2 K at 3.45 to 3.48 Å, where K had 6 O at 2.83 Å, 2 K at 3.52 Å and 1 Te at 3.77 Å (of which 2 O are now 3.73 Å away), and lies 0.5 Å off the site, and 3 O atoms have moved 0.7 to 0.9 Å off their sites. At a charge of −3, it has 3 K at 3.32 to 4.00 Å, 4 Te at 3.50 to 3.81 Å and 6 O at 3.51 to 3.85 Å, where K had 6 O at 2.83 Å, 2 K at 3.52 Å and 2 Te at 3.77 Å, and lies 0.4 Å off the site, and 2 O atoms have moved 1.1 Å away from the defect's site.", "At a charge of 0 the defect can capture an electron from the conduction-band bottom, which frees 2.52 eV. The atoms then move, by 18.2 amu^½ Å in mass-weighted distance, and give 1.48 eV to phonons, so the emission peaks at 1.04 eV. Of that relaxation, 0.39 eV is the correction for the cell's size, mostly for the ions' polarisation beyond it. The motion and its forces are only those within the cell. By the forces that set off that motion, the phonons' mean energy is 34 meV, and so the Huang–Rhys factor is 44. That makes the band 0.53 eV wide at half its height in the cold, and 0.69 eV at 300 K. The two states' parabolas cross 0.18 eV up, which is the classical barrier to capture without light. Any error in HSE06's gap passes into these energies. This capture is at the level (0/−1), 2.23 eV above the valence-band top and 2.52 eV below the conduction-band bottom. That isn't among the levels above, since the state at a charge of 0 misses being stable by 0.17 eV where it comes nearest. In that state, with one unpaired electron and 62% of the atoms' spin on one Te, it has 3 O at 2.28 to 2.99 Å, where K had 6 O at 2.83 Å (of which 3 O are now 3.06 to 3.65 Å away), and 2 O atoms have moved 0.8 to 0.9 Å away from the defect's site. Stiff modes rule the phonons' mean energy, and far softer ones the atoms' motion, so that Huang–Rhys factor can't be trusted. The electron is taken from its band's edge, though by this method it first traps itself in this crystal, by 0.63 eV, which would lower the zero-phonon line by as much. In our tests in GaN, this method's emission peaks were 0.15 to 0.9 eV too low.", "It didn't settle on every site, so a lower one may have been missed.", "O₂ is taken as no richer than at 1000 K and 1 bar, and all else is at 0 K. With the Fermi level less than 1.06 eV above the valence-band top, or less than 0.63 eV below the conduction-band bottom, its energy is below zero, so it would form until it had pushed the Fermi level back.", "The size correction reaches 2.8 eV, so the energy at a charge of +3 and −3 is less sure. By this method, the last electron at a charge of −3 is bound hardly more deeply, if at all, than one that traps itself in the perfect crystal, which gains 0.63 eV with its self-interaction avoided. So it may belong or pass to the host, and that charge may not be stable. Only the nearest neighbours are listed, so longer bonds may be left out. HSE06 often makes so wide a gap too narrow, by a few tenths of an eV or, in the widest, by over 2 eV, so levels may lie further from one edge or both than is given, and one just inside the true gap may be missed. The edges' error also passes into the formation energies of charged states, and of those with a shallow or localised carrier.", "Another form of this crystal is 3 meV per atom lower, so this one may be unstable to a distortion that this supercell can't hold."], "on_the_method": {"known_error": "This sort of defect wasn't checked systematically, but donors' levels deeper than 0.1 eV were 0.4 eV from measured ones on average, and anion vacancies' 0.6 eV; formation energies were 0.5 eV off for Schottky and Frenkel pairs, nearly all in halides, and a like calculation of neutral oxygen vacancies was 0.8 eV off."}}, "run_times": {"this_property": ["Our DFT code, r²SCAN single point (12 atoms, 4×4×4 k-mesh): 8 s on 4 vCPUs (AMD EPYC).", "Our DFT code, HSE06 single point with band energies (12 atoms, 3×3×3 k-mesh, bands at 3 k-points): 43 s on 16 vCPUs (AMD EPYC).", "Our DFT code, r²SCAN single point with band energies (12 atoms, 81 k-points, bands at 4 k-points): 9 s on 4 vCPUs (AMD EPYC).", "Our DFT code, r²SCAN DFPT Γ-point phonons, permittivity and Born charges with their ground state (12 atoms, 4×4×4 k-mesh, further k-points of its own for the field's response): 24 s on 16 vCPUs (AMD EPYC).", "pydefect, finite-size charge corrections, 32 runs: 2 to 3 s each on 4 vCPUs, summing to 73 s.", "Its runs, timed or not, include those on the perfect crystal, and any on an element, but not those behind its hull of competing phases."]}}